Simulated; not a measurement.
{"series": "Capture at the levels of Au_Zr in monoclinic ZrO₂", "what_changes": "the charge", "about": "These values are gathered from the members' own records, and the series may have further members that aren't given here. A pair of members is compared in the methods that have both. The methods disagree on it if two put it in opposite orders, each by more than any stated margin, and it's otherwise too close to tell if one is within that margin. Signs are counted likewise. A percentage is null where the mean size is within the margin. Agreement between methods doesn't show that they're right.", "quantities": [{"quantity": "the level above the valence band, in eV", "methods_and_checks": ["DFT, in supercells of 120 to 224 sites, with the screened hybrid HSE06, r²SCAN with 1/ε∞ of exact exchange (DD-r²SCAN), the middle-range hybrid HISS and plain r²SCAN. Each has its own band edges and its own curves, along the line between the two charges' minima. A small v is a vacancy. HSE06's levels passed their lab check, missing 55 measured ones, mostly in Si, Ge and GaN, by 0.13 eV on average (10% of the gap), while HISS's and r²SCAN's failed it. HSE06's differences within a host missed by 0.14 eV, nearly their own mean size, its only three in oxides were about 0.4 eV too shallow, and no gate oxide or silicon nitride was checked."], "members": [{"member": "(+1/0)", "note": "0 is never the stable charge. Its own record has further notes.", "HSE06": 1.71, "DD-r²SCAN": 1.82, "HISS": 2.17, "r²SCAN": 0.71}, {"member": "(0/-1)", "note": "0 is never the stable charge.", "HSE06": 1.11, "DD-r²SCAN": 1.53, "HISS": 1.67, "r²SCAN": 0.42}, {"member": "(-1/-2)", "HSE06": 3.31, "DD-r²SCAN": 3.61, "HISS": 3.86, "r²SCAN": 2.64}, {"member": "(-4/-5)", "note": "-4 is never the stable charge. Its own record has further notes. In Au_Zr(-4), Au has left its site. In Au_Zr(-5), Au has left its site.", "HSE06": 4.04, "DD-r²SCAN": 4.42, "HISS": 4.76, "r²SCAN": 3.19}], "agreement": {"margin": 0.03, "all methods": {"on_each_member's_sign": {"disagree": 0}, "on_each_pair's_order": {"agree": 6, "disagree": 0}}, "DD-r²SCAN against HSE06": {"on_each_member's_sign": {"disagree": 0}, "on_each_pair's_order": {"agree": 6, "disagree": 0}, "mean_difference": 0.302, "mean_absolute_difference_as_percent_of_the_mean_size": 11.9, "mean_absolute_difference_in_changes_between_members_as_percent_of_their_mean_size": 9.7}, "HISS against HSE06": {"on_each_member's_sign": {"disagree": 0}, "on_each_pair's_order": {"agree": 6, "disagree": 0}, "mean_difference": 0.572, "mean_absolute_difference_as_percent_of_the_mean_size": 22.5, "mean_absolute_difference_in_changes_between_members_as_percent_of_their_mean_size": 7.6}, "r²SCAN against HSE06": {"on_each_member's_sign": {"disagree": 0}, "on_each_pair's_order": {"agree": 6, "disagree": 0}, "mean_difference": -0.802, "mean_absolute_difference_as_percent_of_the_mean_size": 31.6, "mean_absolute_difference_in_changes_between_members_as_percent_of_their_mean_size": 11.1}}}, {"quantity": "the mean of the two charges' relaxation energies, in eV", "methods_and_checks": ["DFT, in supercells of 120 to 224 sites, with the screened hybrid HSE06, r²SCAN with 1/ε∞ of exact exchange (DD-r²SCAN), the middle-range hybrid HISS and plain r²SCAN. Each has its own band edges and its own curves, along the line between the two charges' minima. A small v is a vacancy. These missed their lab check: 20 in HSE06, mostly in GaN, were too large by 0.17 eV on average (53% of their mean), as an offset and not a factor, though changes within a host were good to 28%."], "members": [{"member": "(+1/0)", "note": "0 is never the stable charge. Its own record has further notes. HSE06's, DD-r²SCAN's and HISS's rest on an extended curve. In r²SCAN the relaxation energy of Au_Zr(+1) is from a calculated point that the curves leave out, where the carrier has partly spread."}, {"member": "(0/-1)", "note": "0 is never the stable charge. HSE06's and r²SCAN's rest on an extended curve.", "HSE06": 1.37, "DD-r²SCAN": 1.41, "HISS": 1.52, "r²SCAN": 1.13}, {"member": "(-1/-2)", "HSE06": 1.33, "DD-r²SCAN": 1.37, "HISS": 1.51}, {"member": "(-4/-5)", "note": "-4 is never the stable charge. Its own record has further notes. In Au_Zr(-4), Au has left its site. In Au_Zr(-5), Au has left its site.", "HSE06": 1.33, "DD-r²SCAN": 1.32, "HISS": 1.4}]}, {"quantity": "the classical barrier to capturing an electron, in eV, where the level is in the gap and the curves give one under 2.5", "methods_and_checks": ["DFT, in supercells of 120 to 224 sites, with the screened hybrid HSE06, r²SCAN with 1/ε∞ of exact exchange (DD-r²SCAN), the middle-range hybrid HISS and plain r²SCAN. Each has its own band edges and its own curves, along the line between the two charges' minima. A small v is a vacancy. These missed their lab check: half of 16 in HSE06 were 0.12 to 2.3 eV where the measured activation energy is under 0.09, so a high one doesn't show that the real capture is slow."], "members": [{"member": "(+1/0)", "note": "0 is never the stable charge. Its own record has further notes. HSE06's is 0.0 to 0.2, by where the extension begins. r²SCAN's rests on an extended curve.", "r²SCAN": 0.0}, {"member": "(0/-1)", "note": "0 is never the stable charge. r²SCAN's rests on an extended curve."}, {"member": "(-1/-2)", "note": "r²SCAN's rests on an extended curve.", "HSE06": 0.09, "r²SCAN": 0.03}, {"member": "(-4/-5)", "note": "-4 is never the stable charge. Its own record has further notes. In Au_Zr(-4), Au has left its site. In Au_Zr(-5), Au has left its site. DD-r²SCAN's rests on an extended curve.", "HSE06": 0.01, "DD-r²SCAN": 0.0, "HISS": 0.0, "r²SCAN": 0.03}]}, {"quantity": "the classical barrier to capturing a hole, in eV, where the level is in the gap and the curves give one under 2.5", "methods_and_checks": ["DFT, in supercells of 120 to 224 sites, with the screened hybrid HSE06, r²SCAN with 1/ε∞ of exact exchange (DD-r²SCAN), the middle-range hybrid HISS and plain r²SCAN. Each has its own band edges and its own curves, along the line between the two charges' minima. A small v is a vacancy. These missed their lab check: half of 16 in HSE06 were 0.12 to 2.3 eV where the measured activation energy is under 0.09, so a high one doesn't show that the real capture is slow."], "members": [{"member": "(+1/0)", "note": "0 is never the stable charge. Its own record has further notes. r²SCAN's rests on an extended curve."}, {"member": "(0/-1)", "note": "0 is never the stable charge. HSE06's, DD-r²SCAN's, HISS's and r²SCAN's rest on an extended curve.", "HSE06": 0.0, "DD-r²SCAN": 0.01, "HISS": 0.01, "r²SCAN": 0.08}, {"member": "(-1/-2)"}, {"member": "(-4/-5)", "note": "-4 is never the stable charge. Its own record has further notes. In Au_Zr(-4), Au has left its site. In Au_Zr(-5), Au has left its site. HSE06's is over 2.5."}]}]}